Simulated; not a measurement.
{"formula": "K2VBr4Cl2", "space_group": "C2/m", "property": "band gap", "method": {"name": "HSE06, without phonons or spin–orbit coupling", "program": "dft", "known_error": "In our tests on 44 magnetic insulators of 3d metals, HSE06 missed the measured gap, mostly an edge of absorption, by 0.7 eV on average, and was usually too wide."}, "notes": ["Whether the gap is direct is judged in the zone of the magnetic cell, which is twice as large as the crystal's primitive cell and folds its bands.", "HSE06 can hold up moments and open a false gap in a compound that is really a metal, as many with one d electron or a mixed valence are.", "The remaining notes are on the crystal's structure and ground state.", "r²SCAN+U+rVV10 can choose the wrong magnetic order, or give one to a crystal that really has none.", "A U can give moments to a compound with one d electron that really has none, as it does the metal SrVO₃, and VO₂, whose ions really pair."], "caution": "The crystal's structure or ground state is in some doubt; see the notes after the results.", "values": {"band_gap_eV": 1.8, "gap_type": "direct", "least_direct_gap_eV": 1.8, "sizes_of_the_largest_moments_within_atomic_spheres_μB": {"V": 0.96}}, "structure": {"cell": {"a": 11.828, "b": 7.376, "c": 7.457, "beta": 129.54}, "sites": [["K", "4i", 0.249, 0, 0.7729], ["V", "2a", 0, 0, 0], ["Br", "8j", 0.0245, 0.2405, 0.2621], ["Cl", "4i", 0.2448, 0, 0.2089]], "relaxed_in": "r²SCAN+U+rVV10 (U = 1 eV on V)", "starting_structure": "a calculated one, made by putting other elements into a structure from the Materials Project or the Crystallography Open Database and relaxing it with the learned potential PET-OMat"}, "ground_state": {"method": "r²SCAN+U+rVV10", "program": "dft", "energy_above_hull_meV_per_atom": 7, "band_gap_eV": 0.86, "magnetic_order": "antiferromagnetic", "kind_of_order_is_decided_in_this_method": false}, "notes_on_the_results": {"notes": ["The remaining notes are on the crystal's structure and ground state.", "The magnetic order is undecided, since the lowest states are too close to rank with confidence."]}, "run_times": {"this_property": ["HSE06 single point with band energies (18 atoms, 18 k-points, bands at 8 k-points, spin-polarised): 51 s on 32 vCPUs (Intel Xeon)."]}}